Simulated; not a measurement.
{"formula": "Ca2IrGa", "space_group": "R3m", "property": "one free layer's structure and bands, and the energy to peel it off the crystal", "method": {"name": "r²SCAN+rVV10", "program": "dft", "known_error": "In our tests its exfoliation energies lay within the wide scatter of measurements for three crystals and 35% under the one measurement for a fourth, and of gapless layers only graphene has been compared, whose work function it put 0.3 eV too low."}, "notes": ["The layer's values leave out spin–orbit coupling.", "The layer was relaxed with about 14 Å of vacuum between its images, keeping its symmetry, and wasn't tested for distortions or unstable vibrations. Its cell is converged to about 0.3% by its stress, with any steps made between relaxations in fixed cells.", "The space group and the ground state are the bulk crystal's, as are the sizes of the errors in the later notes, though their warnings about the method hold for the layer too."], "caution": "Some of these results are doubtful; see the notes after them.", "values": {"exfoliation_energy_meV_per_Å2": 41.3, "exfoliation_energy_meV_per_atom": 161, "layer_band_gap_eV": 0.0, "layer_work_function_eV": 2.87, "layer_magnetic_order": "none", "layer_thickness_between_outermost_nuclei_Å": 3.58, "layer_strain_when_freed_percent": 0.9, "layer_spacing_in_the_crystal_Å": 7.21, "shortest_contact_between_layers_Å": 4.24}, "structure": {"free_layer": {"layer_group_in_its_standard_setting": "p-6m2", "cell": {"a": 4.277, "b": 4.277, "gamma": 120.0}, "columns": ["element", "x", "y", "height_Å"], "atoms": [["Ca", 0.0, 0.0, -1.789], ["Ca", 0.0, 0.0, 1.789], ["Ir", 0.3333, 0.6667, 0.0], ["Ga", 0.6667, 0.3333, 0.0]], "relaxed_in": "r²SCAN+rVV10"}, "bulk_crystal": {"cell": {"a": 4.24, "c": 21.619}, "sites": [["Ca", "3a", 0, 0, 0], ["Ca", "3a", 0, 0, 0.173], ["Ir", "3a", 0, 0, 0.4195], ["Ga", "3a", 0, 0, 0.7533]], "relaxed_in": "r²SCAN+rVV10", "starting_structure": "a calculated one from the Alexandria database"}}, "ground_state": {"method": "r²SCAN+rVV10", "program": "dft", "energy_above_hull_meV_per_atom": 64, "magnetic_order": "none"}, "notes_on_the_results": {"notes": ["Those differ slightly, which adds to the error of any difference between the runs, and can by itself fail a check.", "The layer's bands touch or nearly do, so in this method any gap is under 0.05 eV.", "The shortest contact between the crystal's layers is Ca–Ca, which may be partly a chemical bond, unlike those in the van der Waals crystals of our tests."]}, "run_times": {"this_property": ["r²SCAN+rVV10 single point (4 atoms, 1,521 k-points): 35 s on 4 vCPUs (AMD EPYC).", "r²SCAN+rVV10 single point (4 atoms, 1,521 k-points): 19 s on 16 vCPUs (AMD EPYC).", "r²SCAN+rVV10 single point, 4 runs (4 atoms, 169 k-points, cell with vacuum): from 18 s to 62 s (spin-polarised) on 4 vCPUs (AMD EPYC), summing to 2.6 min.", "r²SCAN+rVV10 relaxation in a fixed cell, 3 runs (4 atoms, 169 k-points, cell with vacuum): from 37 s (3 steps) to 48 s (4 steps) on 4 vCPUs (AMD EPYC), summing to 2.1 min.", "r²SCAN+rVV10 single point with band energies (4 atoms, 169 k-points, bands at 90 k-points, cell with vacuum): 31 s on 4 vCPUs (AMD EPYC).", "Together these used 28 vCPU-minutes."]}}